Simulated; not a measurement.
{"formula": "Ti6VO12", "space_group": "P-1", "property": "orbital make-up of the electronic states", "method": {"name": "r²SCAN+U (U = 1.4 eV on Ti and 1 eV on V), with Löwdin's projections of the states", "program": "our DFT code", "known_error": "In our tests on eleven compounds of Cr to Ni, VASP's U, which acts on other orbitals than our DFT code's, gave the d states 1 to 9 points more of the valence edge, in one made the lowest empty state another band's, and moved the d states' centre up by up to 0.4 eV and the anion's p down by up to 0.6 in the five where those were compared, while another choice of orbitals often changes a share by 10 to 60% of itself."}, "notes": ["Our DFT code projects the states on free atoms' orbitals, made orthogonal by Löwdin's method, and our own script averages over energy, so counts and shares are approximate.", "A shell's centre is the mean energy of the middle 80% of its filled states, over all its element's atoms, and its marks are the means around their 10% and 90% points. Its count includes its share of the bonds, so a formally empty shell has one too.", "What a shell has below the lowest energy that is counted, as in the 2s bands of N, O and F, is left out, so its count can be short.", "Energies are from the valence-band top, and states are counted down to −12 eV. A shell may have gaps between its marks, so its centre is a mean and needn't be a level. Weight in a distant band can pull a mark far out, and the centre too.", "The U lowers the filled states of the shell that it acts on and raises the empty ones, so these figures depend on its size.", "The shares of the highest filled and the lowest empty state are means over any states that are degenerate with them. Those within 0.3 eV can differ, since a flatter band nearby can outweigh that state.", "The rest of the states lies in shells that aren't named, such as most elements' outer s, or in no orbital, as between the atoms. Most metals' empty p shells aren't projected on, so their neighbours' counts and shares take in part of that weight.", "The remaining notes are on the crystal's structure and ground state.", "In our tests on oxides, the gap in r²SCAN with a U missed measured ones by 0.5 eV on average, and was about as often too wide as too narrow.", "r²SCAN+U can choose the wrong magnetic order, or give one to a crystal that really has none.", "With a U, an order of the d orbitals can distort a crystal far more than it really does."], "caution": "The crystal's structure or ground state is in some doubt; see the notes after the results.", "values": {"filled_shells": {"Ti 3d": {"electrons_per_atom": 2.0, "centre_eV": -4.72, "lower_mark_eV": -7.2, "upper_mark_eV": -0.3}, "V 3d": {"electrons_per_atom": 3.1, "centre_eV": -3.11, "lower_mark_eV": -6.8, "upper_mark_eV": -0.9}, "O 2p": {"electrons_per_atom": 5.0, "centre_eV": -5.24, "lower_mark_eV": -7.1, "upper_mark_eV": -3.4}}, "shares_within_0.3_eV_of_the_valence_band_top_percent": {"Ti 3d": 86, "O 2p": 11, "V 3d": 1, "the rest": 2}, "shares_within_0.3_eV_of_the_conduction_band_bottom_percent": {"Ti 3d": 75, "V 3d": 16, "O 2p": 8, "the rest": 2}, "shares_of_the_highest_filled_state_percent": {"Ti 3d": 86, "O 2p": 12, "the rest": 2}, "shares_of_the_lowest_empty_state_percent": {"Ti 3d": 89, "O 2p": 6, "V 3d": 3, "the rest": 2}, "other_spins_edge_below_the_valence_band_top_eV": 2.84, "other_spins_edge_above_the_conduction_band_bottom_eV": 0.3, "top_and_bottom_have_opposite_spins": false}, "structure": {"cell": {"a": 5.757, "b": 7.556, "c": 9.213, "alpha": 92.82, "beta": 90.02, "gamma": 104.42}, "sites": [["Ti", "2i", 0.1507, 0.468, 0.1348], ["Ti", "2i", 0.1541, 0.9677, 0.6369], ["Ti", "2i", 0.3033, 0.3683, 0.758], ["Ti", "2i", 0.3053, 0.8735, 0.2611], ["Ti", "2i", 0.3875, 0.284, 0.4161], ["Ti", "2i", 0.3883, 0.7801, 0.9158], ["V", "1a", 0, 0, 0], ["V", "1g", 0, 0.5, 0.5], ["O", "2i", 0.038, 0.2752, 0.3981], ["O", "2i", 0.0414, 0.7765, 0.8982], ["O", "2i", 0.0895, 0.1167, 0.8002], ["O", "2i", 0.0915, 0.6257, 0.2996], ["O", "2i", 0.1809, 0.9908, 0.4237], ["O", "2i", 0.1829, 0.4939, 0.9269], ["O", "2i", 0.317, 0.0084, 0.082], ["O", "2i", 0.318, 0.5106, 0.5774], ["O", "2i", 0.4093, 0.3796, 0.2005], ["O", "2i", 0.4163, 0.8795, 0.7011], ["O", "2i", 0.4277, 0.7065, 0.1213], ["O", "2i", 0.4413, 0.194, 0.6181]], "relaxed_in": "r²SCAN+U (U = 1.4 eV on Ti and 1 eV on V)", "starting_structure": "a calculated one from the Alexandria database"}, "ground_state": {"method": "r²SCAN+U", "program": "our DFT code", "energy_above_hull_meV_per_atom": 36, "magnetic_order": "ferromagnetic"}, "notes_on_the_results": {"notes": ["The remaining notes are on the crystal's structure and ground state.", "The crystal's relaxation began in space group R-3 with 19 atoms in the primitive cell, and didn't keep that symmetry.", "The electrons with a U may settle in several states, and this is the lowest that a search found in this cell."]}, "run_times": {"this_property": ["Our DFT code, r²SCAN+U single point with density of states (38 atoms, 96 k-points, 480-point k-mesh for the density of states, spin-polarised): 5.7 min on 16 vCPUs (AMD EPYC)."]}}